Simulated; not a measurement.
{"formula": "MnN2Cl2", "space_group": "C2/m", "property": "magnetic ordering temperature, exchange couplings and magnons", "method": {"name": "r²SCAN+rVV10 fit to collinear orders' energies, with a classical Monte Carlo", "program": "The DFT code and UppASD 6.0.2", "known_error": "On insulators in our tests, it came within a quarter of the measured ordering temperature for 8 of 17, and was mostly too high."}, "notes": ["These values belong to the calculated collinear order, which may well not be the real one, and another order would have others.", "The couplings are from the energies of collinear orders, with the relaxed crystal held. 20 runs were made, in cells of up to 20 atoms. The k-meshes have 20 to 60 points. The order's distortion, which is averaged out of the structure, is left out of these runs too. It lowers the calculated order, so the model can understate that order's stability and its ordering temperature.", "The model leaves out anisotropy, which can hold a collinear order against a small gain.", "The Curie–Weiss temperature is much rougher than an ordering temperature, and can have the wrong sign where couplings compete.", "A coupling's neighbours are the number of such pairs that an atom of its first site has, on average.", "With the same couplings, quantum spins S would have mean-field and Curie–Weiss temperatures (S + 1)/S times as large as these classical ones.", "For Cr, Mn, Fe and Ni, r²SCAN's couplings are about 1.2 to 2.2 times too strong (judging by Alaei et al., arXiv:2504.15764). Classical spins order too low, which partly hides that in the temperature.", "The remaining notes are on the crystal's structure and ground state.", "Without a U, the gap in r²SCAN+rVV10 of a compound with moments on an open d shell can be several times too narrow.", "r²SCAN+rVV10 can choose the wrong magnetic order, or give one to a crystal that really has none."], "caution": "Some of these results are doubtful; see the notes after them.", "values": {"neel_temperature_K": null, "mean_field_temperature_K": null, "curie_weiss_temperature_K": -20, "model_keeps_the_order": false, "magnon_bandwidth_meV": null, "mean_spins_with_what_they_induce_μB": {"Mn": 5.0}, "chief_couplings": [{"pair": "Mn–Mn", "distance_Å": 3.66, "neighbours": 2, "spins": "opposed", "J_meV": -0.65}, {"pair": "Mn–Mn", "distance_Å": 3.66, "neighbours": 4, "spins": "half opposed", "J_meV": -0.52}, {"pair": "Mn–Mn", "distance_Å": 6.34, "neighbours": 4, "spins": "half opposed", "J_meV": -0.01}, {"pair": "Mn–Mn", "distance_Å": 6.36, "neighbours": 2, "spins": "parallel", "J_meV": -0.02}, {"pair": "Mn–Mn", "distance_Å": 7.31, "neighbours": 2, "spins": "parallel", "J_meV": -0.3}, {"pair": "Mn–Mn", "distance_Å": 7.33, "neighbours": 4, "spins": "opposed", "J_meV": -0.28}, {"pair": "Mn–Mn", "distance_Å": 9.27, "neighbours": 2, "spins": "parallel", "J_meV": 0.0}]}, "structure": {"cell": {"a": 6.36, "b": 3.653, "c": 9.273, "beta": 96.99}, "sites": [["Mn", "2a", 0, 0, 0], ["N", "4i", 0.0502, 0, 0.4561], ["Cl", "4i", 0.3594, 0, 0.151]], "relaxed_in": "r²SCAN+rVV10", "starting_structure": "a calculated one from the Alexandria database"}, "ground_state": {"method": "r²SCAN+rVV10", "program": "dft", "energy_above_hull_meV_per_atom": 5, "magnetic_order": "antiferromagnetic"}, "notes_on_the_results": {"notes": ["They are fitted to E = −Σ J e·e over pairs of unit vectors, so a positive J favours parallel spins. There are 7 couplings, out to 9.3 Å, which take in those of longer bonds. The fit misses the energies by 0.00 meV per spin, where those energies span 3.5 meV per spin.", "All of one atom's couplings add up to: Mn +1.80 meV. In such a sum each counts as positive where it favours this order. In the model, parallel spins lie 3.5 meV per spin above this order, with the structure held.", "Cooled in UppASD, the model ends in a spiral or canted state, 0.35 meV per spin below this order. That gain is 28.1% of the cooled state's energy. In that state the Mn–Mn pairs at 3.66 Å that are parallel in this order have a mean cosine of −0.50, and the Mn–Mn pairs at 3.66 Å that are opposed in this order have a mean cosine of −0.50.", "In a classical Monte Carlo (UppASD) the cooled state orders at 4.4 K, against 9.7 K in mean field. Since that state isn't the collinear order that was calculated, neither of its temperatures is given as a value. In one direction its order has next to no stiffness, since its layers or chains are hardly coupled or since couplings cancel, and a lone layer or chain of such spins never quite orders. So the Monte Carlo's figure is only an estimate: the temperature at which the order spreads across the finite sample that was simulated, or across one of its layers. Whether and where the real crystal orders would depend on its anisotropy and on quantum fluctuations, which are left out.", "The remaining notes are on the crystal's structure and ground state.", "In its magnetic order, a distortion shifts atoms by up to 0.01 Å, which is averaged out in the structure that is given."]}, "run_times": {"this_property": ["r²SCAN+rVV10 single point, 14 runs (spin-polarised): from 3 s (10 atoms, 48 k-points) to 16 s (20 atoms, 24 k-points) on 16 vCPUs, summing to 2.2 min.", "r²SCAN+rVV10 single point, 6 runs (10 atoms, spin-polarised): from 11 s to 25 s (both of those: 40 k-points) on 4 vCPUs (Intel Xeon), summing to 1.9 min.", "UppASD, classical Heisenberg Monte Carlo temperature scan with the model's ground state (4 spins and 40 couplings per cell, supercells of some thousands of spins): 77 s on 16 vCPUs (AMD EPYC).", "Together these used 64 vCPU-minutes."]}}